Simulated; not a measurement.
{"material": "amorphous SiO₂/largely crystalline HfO₂ with an oxide layer of V, at 10.9×10¹⁴ cations/cm²", "family": "thinner and thicker dipole layers between amorphous silica and largely crystalline hafnia", "design": {"dopant": "V", "codopant": null, "share": 50, "cations": 12}, "added_cations_1e14_per_cm2": {"V": 10.88}, "method": "Learned potentials made this structure. NEP89 quenched the two films, and PET-MAD relaxed them, and then, with every mass set to 25 u, melted the middle of the stack at 5000 K, held it at 3200 K for 4.5 ps, cooled it to 1400 K in 9 ps and then to 100 K, and relaxed it. r²SCAN at 500 eV (PAW, Γ point, dipole correction) then relaxed it for up to 12 steps, towards 0.12 eV/Å. Atoms tagged 0 stayed where the potentials put them, and those tagged 2 moved as one body. The undoped stacks' and crystalline oxides' values were calculated beforehand in the DFT code, with the same PAW files. A threshold shift is the vacuum step of a blank, which is the same stack with a layer of HfO₂, less this stack's. Each film's order is measured by the strongest Bragg peak of its outermost 12 cations, which is 1 in a perfect crystal. With only that many atoms, even a glass has a sizeable peak by chance. They are mostly atoms that are held during the melt, so either film can be less ordered nearer the layer. A cell counts only if a chain of bonds to oxygen joins the silica to the hafnia. By our own rule, a bond is within 1.25 times the sum of two covalent radii, or 3.1 Å for Ag, Cd, Hg, Tl, Pb, Bi and Po. This test wasn't applied to the blank's cells, or to those of the check against measurements. The blank's layer has as many cations as this one. What HSE06 adds to the blank is taken from a blank with eight.", "check_against_measurements": "At this dose the method failed its check. With La, Al and Y, mean shifts from the blank were 0.37 V off, where predicting no shift gives 0.29, though the three came out in the measured order. From the stack with no layer, which wasn't the check's zero, they were 0.20 V off. The measured values were interpolated or scaled from other doses, and the other elements and quantities are unchecked at this one. No measured shift was compared for V.", "limits": "There is no silicon channel, gate metal or fixed charge, and the layer was put at the interface by hand. The potentials have no explicit long-range electrostatics. PET-MAD's energies favour large dipoles more than r²SCAN's do, so it probably exaggerates differences between layers. The slab's free faces can set its gap. The melt's height is fixed by an assumed volume for each oxide, which the added thickness mostly repeats.", "zero_of_the_shifts": "The blank only adds HfO₂ to HfO₂, which should shift nothing, yet its vacuum step lies 0.41 ± 0.05 V from that of the stack with no layer, for an unknown cause. So the zero of these shifts is unsure by about that much, and those from the blank were mostly more negative than the measured ones.", "threshold_shift_of_all_cells_V": {"mean": -0.652, "standard_error": 0.079, "cells": 111, "mean_from_the_stack_with_no_layer": -0.259}, "r2SCAN": {"vacuum_step_hafnia_less_silica_eV": 0.337, "slab_gap_eV": 0.99, "highest_filled_state_shares": {"O": 0.95, "Si": 0.0, "Hf": 0.05, "V": 0.0}, "lowest_empty_state_shares": {"O": 0.26, "Si": 0.01, "Hf": 0.01, "V": 0.73}, "threshold_shift_V": -1.862, "largest_force_left_eV_per_angstrom": 0.236, "dopants": {"V": {"effective_coordination_number": 3.77, "oxygen_bond_angstrom": 1.708, "share_of_its_oxygens_on_Si": 0.18, "share_of_its_oxygens_on_Hf": 0.6}}, "strongest_Bragg_peak_of_the_outermost": {"Hf": 1.0, "Si": 0.59}, "fewest_bonds_to_cut_to_part_the_films": 5, "Si_O_Si_bridges": 44, "oxygens_on_one_Si": 8, "O_O_bonds": 0}, "structure_from_the_learned_potentials": {"cell_angstrom": [10.5, 10.5, 32.0], "elements": "O O Si Si O O O O O Si O O O Si Si Si O O Si O Si O O Si O Si O Si O O O O O O O Si Si O Si O Si Si Si O O O Si Si O Si O O O O Si O O Si O O O O O O Si O O O O O Si O Hf O O O O Hf Hf Hf O O O O O Hf O Hf O Hf O O O O Hf Hf O O Hf O O O Hf Hf Hf O O O O Hf O O Hf O O Hf Hf O O O O O O O O Hf O Hf O O O O Hf O O O Hf Hf O Hf O O Hf O V O O O O V V O O O O O O O O O V V O O V O O O O V V O V O O O V O O V O O V O O O", "tags": "010111000101001111101011001110110110000000100001010000011011101101010011221212221111212121112222121211121222112221121122122111121112122122211212111111111111111111111111111111111111111111", "positions_angstrom": [[4.548, 9.423, 6.382], [9.028, 5.894, 10.145], [1.286, 8.733, 8.992], [0.583, 2.431, 9.884], [3.455, 4.115, 15.732], [5.663, 0.568, 12.31], [8.358, 1.677, 8.553], [8.595, 7.397, 7.846], [8.01, 4.345, 7.658], [4.29, 5.849, 10.307], [7.079, 8.586, 5.893], [0.317, 1.306, 11.022], [4.397, 6.359, 8.769], [4.321, 5.8, 7.273], [6.566, 6.755, 12.371], [4.069, 0.438, 12.059], [9.6, 9.222, 12.442], [9.584, 3.924, 12.102], [9.224, 5.463, 11.704], [0.946, 1.65, 8.535], [9.388, 7.214, 9.25], [2.76, 8.645, 8.304], [6.134, 1.421, 9.882], [3.456, 2.765, 9.906], [8.089, 6.135, 5.667], [7.242, 4.876, 6.313], [7.112, 8.237, 12.006], [6.769, 1.184, 11.345], [4.192, 8.258, 18.161], [6.336, 0.711, 5.411], [3.11, 6.821, 10.912], [1.93, 7.88, 12.932], [6.229, 2.314, 7.45], [3.182, 6.905, 15.933], [4.215, 4.198, 10.248], [0.662, 1.818, 6.924], [0.393, 9.435, 6.317], [3.767, 2.085, 8.384], [6.037, 2.273, 5.852], [2.039, 2.406, 6.348], [8.977, 3.139, 8.122], [6.831, 1.205, 8.451], [2.626, 8.263, 11.516], [0.237, 0.528, 6.018], [6.647, 10.227, 7.83], [4.456, 2.57, 5.712], [3.451, 2.866, 6.967], [8.338, 9.091, 11.428], [1.895, 8.942, 5.875], [0.863, 6.829, 13.523], [9.952, 2.892, 6.839], [6.951, 3.549, 5.341], [3.434, 4.455, 7.249], [9.718, 8.455, 5.724], [8.378, 7.651, 6.259], [3.669, 1.51, 10.907], [1.926, 3.272, 10.172], [3.227, 8.516, 6.73], [7.821, 5.738, 12.468], [10.385, 6.391, 12.324], [3.801, 9.359, 11.722], [3.613, 6.975, 6.402], [7.398, 2.537, 11.945], [5.574, 6.207, 11.231], [6.135, 9.835, 6.332], [8.859, 8.506, 10.049], [0.512, 7.299, 9.168], [5.947, 6.862, 13.869], [0.296, 9.447, 7.93], [5.799, 5.492, 6.707], [8.687, 2.815, 12.878], [1.567, 9.106, 10.552], [1.344, 0.35, 25.129], [5.178, 9.104, 24.65], [4.826, 4.656, 18.104], [10.475, 0.354, 26.602], [9.781, 6.883, 17.461], [9.181, 2.1, 26.23], [1.343, 7.35, 25.128], [9.181, 9.098, 26.232], [8.0, 9.79, 20.288], [0.58, 9.092, 20.883], [9.129, 0.863, 22.133], [5.582, 8.748, 20.87], [5.224, 7.353, 26.608], [4.007, 7.729, 20.083], [8.035, 0.35, 26.658], [5.497, 5.635, 22.469], [2.455, 2.1, 24.846], [8.863, 5.008, 20.658], [1.19, 7.337, 22.92], [2.572, 6.25, 20.088], [10.476, 7.353, 26.603], [8.035, 3.851, 26.657], [3.928, 9.099, 26.233], [6.592, 7.35, 25.134], [1.688, 4.086, 19.511], [10.428, 5.606, 24.645], [4.988, 3.036, 16.736], [7.703, 2.1, 24.846], [9.07, 8.167, 22.467], [3.155, 0.132, 19.405], [0.778, 5.93, 18.945], [1.343, 3.85, 25.129], [4.748, 9.168, 22.664], [8.035, 7.349, 26.659], [5.224, 0.352, 26.607], [7.704, 5.601, 24.845], [1.72, 1.826, 15.364], [5.391, 1.934, 22.42], [7.706, 9.1, 24.846], [5.224, 3.852, 26.608], [3.927, 5.6, 26.234], [0.387, 5.79, 21.158], [1.353, 3.864, 23.011], [3.928, 2.099, 26.235], [3.658, 4.278, 19.769], [6.34, 7.592, 22.97], [10.429, 9.104, 24.646], [5.177, 5.605, 24.651], [3.072, 8.86, 21.396], [10.475, 3.852, 26.601], [2.783, 3.851, 26.657], [1.057, 1.85, 20.698], [6.813, 1.753, 20.974], [0.094, 2.268, 22.567], [6.176, 3.771, 22.995], [6.593, 0.349, 25.135], [6.219, 0.207, 23.028], [0.729, 2.108, 17.879], [3.383, 2.666, 18.151], [2.783, 0.35, 26.657], [7.498, 7.965, 21.1], [10.428, 2.105, 24.644], [2.457, 9.1, 24.842], [3.832, 0.561, 22.281], [9.18, 5.6, 26.231], [6.592, 3.851, 25.134], [5.177, 2.106, 24.65], [2.149, 5.615, 22.304], [5.09, 5.918, 20.16], [2.782, 7.35, 26.656], [2.053, 0.079, 21.268], [2.456, 5.6, 24.844], [0.254, 2.718, 19.228], [1.645, 7.784, 18.018], [3.89, 6.911, 22.494], [9.876, 3.446, 9.453], [9.306, 7.106, 20.193], [2.853, 0.768, 15.107], [6.311, 7.488, 15.5], [8.591, 5.583, 15.427], [5.535, 1.356, 18.078], [6.33, 6.194, 16.715], [7.134, 3.261, 16.87], [8.264, 3.257, 14.365], [9.887, 4.407, 18.951], [1.223, 0.557, 22.996], [2.554, 9.72, 16.156], [7.952, 0.121, 11.139], [9.279, 7.047, 15.915], [2.897, 8.284, 17.036], [7.324, 5.892, 21.527], [4.278, 1.436, 15.776], [7.364, 4.171, 15.507], [0.077, 7.486, 14.804], [4.437, 2.453, 20.465], [3.794, 4.455, 21.84], [1.571, 5.492, 14.15], [4.174, 1.443, 19.034], [10.446, 7.732, 21.652], [5.314, 8.672, 15.79], [2.385, 5.353, 15.721], [9.21, 1.778, 19.488], [5.818, 4.095, 14.959], [3.366, 0.854, 13.415], [6.272, 5.862, 18.583], [1.407, 5.231, 17.07], [6.845, 7.343, 19.098], [10.451, 0.293, 12.456], [9.463, 1.458, 13.284], [7.377, 4.774, 19.108], [8.268, 0.912, 20.7], [9.271, 3.525, 21.783], [7.948, 8.191, 15.693], [1.123, 10.475, 13.46]]}, "structure_after_r2SCAN": {"cell_angstrom": [10.5, 10.5, 32.0], "elements": "O O Si Si O O O O O Si O O O Si Si Si O O Si O Si O O Si O Si O Si O O O O O O O Si Si O Si O Si Si Si O O O Si Si O Si O O O O Si O O Si O O O O O O Si O O O O O Si O Hf O O O O Hf Hf Hf O O O O O Hf O Hf O Hf O O O O Hf Hf O O Hf O O O Hf Hf Hf O O O O Hf O O Hf O O Hf Hf O O O O O O O O Hf O Hf O O O O Hf O O O Hf Hf O Hf O O Hf O V O O O O V V O O O O O O O O O V V O O V O O O O V V O V O O O V O O V O O V O O O", "tags": "010111000101001111101011001110110110000000100001010000011011101101010011221212221111212121112222121211121222112221121122122111121112122122211212111111111111111111111111111111111111111111", "positions_angstrom": [[4.548, 9.423, 6.382], [8.898, 6.054, 10.202], [1.286, 8.733, 8.992], [0.598, 2.508, 9.848], [3.386, 5.046, 15.852], [5.712, 0.61, 12.298], [8.358, 1.677, 8.553], [8.595, 7.397, 7.846], [8.01, 4.345, 7.658], [4.258, 5.949, 10.331], [7.079, 8.586, 5.893], [0.295, 1.475, 11.049], [4.397, 6.359, 8.769], [4.321, 5.8, 7.273], [6.461, 7.049, 12.374], [4.104, 0.558, 12.124], [9.608, 9.436, 12.45], [9.427, 4.165, 12.167], [9.059, 5.696, 11.785], [0.946, 1.65, 8.535], [9.378, 7.3, 9.265], [2.76, 8.645, 8.304], [6.126, 1.478, 9.869], [3.479, 2.839, 9.908], [8.089, 6.135, 5.667], [7.242, 4.876, 6.313], [7.134, 8.425, 11.841], [6.776, 1.302, 11.339], [3.907, 9.106, 18.18], [6.336, 0.711, 5.411], [3.078, 6.958, 10.911], [1.811, 8.15, 12.876], [6.229, 2.314, 7.45], [2.882, 7.823, 15.87], [4.211, 4.287, 10.287], [0.662, 1.818, 6.924], [0.393, 9.435, 6.317], [3.767, 2.085, 8.384], [6.037, 2.273, 5.852], [2.039, 2.406, 6.348], [8.977, 3.139, 8.122], [6.831, 1.205, 8.451], [2.601, 8.417, 11.5], [0.237, 0.528, 6.018], [6.647, 10.227, 7.83], [4.456, 2.57, 5.712], [3.451, 2.866, 6.967], [8.404, 9.275, 11.367], [1.895, 8.942, 5.875], [0.665, 7.225, 13.507], [9.952, 2.892, 6.839], [6.951, 3.549, 5.341], [3.434, 4.455, 7.249], [9.718, 8.455, 5.724], [8.378, 7.651, 6.259], [3.686, 1.646, 10.984], [1.941, 3.353, 10.091], [3.227, 8.516, 6.73], [7.678, 5.991, 12.586], [10.206, 6.676, 12.344], [3.772, 9.506, 11.742], [3.613, 6.975, 6.402], [7.301, 2.688, 11.966], [5.521, 6.385, 11.244], [6.135, 9.835, 6.332], [8.98, 8.679, 10.005], [0.512, 7.299, 9.168], [5.758, 7.399, 13.783], [0.296, 9.447, 7.93], [5.799, 5.492, 6.707], [8.536, 3.057, 12.953], [1.564, 9.217, 10.498], [0.876, 1.66, 25.18], [4.711, 10.414, 24.701], [4.611, 5.6, 18.223], [10.008, 1.664, 26.653], [9.489, 7.831, 17.411], [8.714, 3.409, 26.281], [0.876, 8.66, 25.179], [8.714, 10.408, 26.283], [7.48, 11.098, 20.391], [0.148, 10.371, 20.901], [8.671, 2.166, 22.187], [5.122, 9.972, 20.904], [4.756, 8.663, 26.659], [3.54, 8.958, 20.231], [7.568, 1.659, 26.709], [5.113, 6.891, 22.527], [1.988, 3.41, 24.897], [8.476, 6.314, 20.665], [0.737, 8.546, 22.914], [2.222, 7.368, 20.093], [10.009, 8.662, 26.654], [7.568, 5.16, 26.708], [3.461, 10.408, 26.284], [6.125, 8.66, 25.185], [1.391, 5.168, 19.523], [9.961, 6.916, 24.696], [4.871, 3.984, 16.928], [7.236, 3.41, 24.897], [8.655, 9.488, 22.519], [2.806, 1.131, 19.479], [0.544, 6.948, 18.905], [0.876, 5.16, 25.18], [4.336, 10.509, 22.724], [7.568, 8.659, 26.71], [4.757, 1.662, 26.658], [7.237, 6.911, 24.896], [1.788, 2.578, 14.968], [4.913, 3.254, 22.486], [7.239, 10.409, 24.897], [4.757, 5.162, 26.66], [3.46, 6.909, 26.286], [-0.006, 7.06, 21.067], [0.913, 5.145, 23.03], [3.461, 3.408, 26.286], [3.353, 5.424, 19.842], [5.893, 8.878, 23.018], [9.962, 10.414, 24.697], [4.71, 6.914, 24.702], [2.623, 10.115, 21.549], [10.008, 5.161, 26.652], [2.316, 5.161, 26.708], [0.617, 3.05, 20.738], [6.371, 3.128, 21.049], [-0.35, 3.551, 22.627], [5.761, 5.051, 23.057], [6.126, 1.659, 25.186], [5.764, 1.522, 23.051], [0.306, 3.261, 17.901], [3.058, 3.591, 18.088], [2.316, 1.659, 26.708], [7.068, 9.248, 21.184], [9.961, 3.415, 24.695], [1.99, 10.41, 24.893], [3.364, 1.846, 22.382], [8.712, 6.91, 26.282], [6.125, 5.16, 25.185], [4.71, 3.415, 24.702], [1.714, 6.851, 22.285], [4.709, 7.126, 20.167], [2.315, 8.66, 26.707], [1.607, 1.328, 21.369], [1.988, 6.91, 24.895], [-0.168, 3.876, 19.259], [1.336, 8.779, 17.954], [3.47, 8.105, 22.368], [9.876, 3.504, 9.432], [8.818, 8.434, 20.283], [2.98, 1.558, 15.116], [6.052, 8.28, 15.347], [8.391, 6.146, 15.59], [5.253, 2.38, 18.311], [5.912, 7.325, 16.772], [7.045, 3.947, 17.019], [8.065, 3.567, 14.403], [9.544, 5.567, 18.987], [0.757, 1.833, 23.051], [2.494, 10.707, 16.279], [8.025, 0.316, 11.101], [9.046, 7.717, 15.851], [2.668, 9.173, 17.03], [6.916, 7.145, 21.574], [4.298, 2.421, 15.76], [7.361, 4.654, 15.561], [-0.123, 7.983, 14.733], [3.932, 3.565, 20.522], [3.426, 5.629, 21.889], [1.384, 5.959, 14.236], [3.784, 2.476, 19.117], [9.996, 9.011, 21.651], [5.115, 9.549, 15.448], [2.219, 6.185, 15.77], [8.783, 2.988, 19.533], [5.802, 4.897, 15.119], [3.511, 0.978, 13.538], [5.892, 7.103, 18.647], [1.181, 6.132, 17.076], [6.488, 8.568, 19.14], [10.368, 0.564, 12.509], [9.365, 1.726, 13.336], [7.066, 6.04, 19.104], [7.787, 2.219, 20.769], [8.882, 4.821, 21.775], [7.769, 8.828, 15.438], [1.097, 10.815, 13.444]]}, "notes_on_the_results": {"note": "This is one small cell. Its step scatters from cell to cell by 0.6 to 1.2 V, depending on the layer, so only the mean of many is a prediction. A state's shares are as the DFT code divides it among the atoms, and another division would give other shares. In 27 of the 111 cells in the mean, cutting 3 bonds or fewer would part the two films. The other 84 have a mean shift of −0.61 ± 0.08 V."}, "run_times": ["melt and quench of 2 cells with the learned potential PET-MAD, 64 runs (186 atoms): 2,496 to 8,073 s each on 4 vCPUs (AMD EPYC, Intel Xeon).", "r²SCAN relaxation, 127 runs (186 atoms): 136 to 1,476 s each on 16 vCPUs (AMD EPYC, Intel Xeon).", "HSE06 single point, 4 runs (186 atoms): 783 to 1,793 s each on 16 vCPUs (AMD EPYC, Intel Xeon)."]}